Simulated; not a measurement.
{"formula": "GaPO3Se", "space_group": "P1", "property": "elastic stiffness", "method": {"name": "r²SCAN, from the stresses under strains of about 1% with the atoms relaxed, at 0 K", "program": "dft", "known_error": "In our tests of r²SCAN on semiconductors and insulators without moments, the bulk modulus was typically 6% from the measured one (167 crystals), and the shear modulus 4%, mostly too high (57)."}, "notes": ["The constants are the independent ones, in Voigt's notation, with x along a and y in the plane of a and b.", "The first three moduli are a polycrystal's, as Hill's means of Reuss's and Voigt's bounds, and they give the sound speeds and the Debye temperature. The hydrostatic bulk modulus is a single crystal's, in the limit of zero pressure. The minimum conductivity is Cahill's estimate of what vibrations alone would carry in the same solid fully disordered, at high temperature, and isn't the crystal's.", "An elastically stable crystal can still have unstable vibrations.", "The remaining notes are on the crystal's structure and ground state.", "The gap in r²SCAN is typically 20 to 30% too narrow, by our tests."], "values": {"bulk_modulus_GPa": 28.6, "shear_modulus_GPa": 21.0, "young_modulus_GPa": 50.7, "poisson_ratio": 0.2, "elastically_stable": true, "elastic_constants_GPa": {"C11": 57.7, "C12": 10.2, "C13": 11.6, "C22": 61.3, "C23": 18.5, "C33": 73.6, "C44": 18.4, "C55": 26.7, "C66": 21.9, "C14": 12.6, "C15": -2.5, "C16": -2.6, "C24": -4.8, "C25": -0.2, "C26": 0.8, "C34": 10.7, "C35": 2.2, "C36": 2.7, "C45": 3.7, "C46": -1.8, "C56": 7.3}, "density_g_per_cm3": 3.55, "hydrostatic_bulk_modulus_GPa": 26.9, "bulk_modulus_bounds_GPa": [26.9, 30.4], "shear_modulus_bounds_GPa": [18.5, 23.6], "universal_anisotropy_index": 1.5, "bulk_over_shear_modulus": 1.36, "young_moduli_along_x_y_z_GPa": [45.0, 50.1, 59.1], "linear_compressibilities_along_x_y_z_per_TPa": [17.3, 8.8, 11.1], "longitudinal_sound_speed_km_per_s": 3.99, "transverse_sound_speed_km_per_s": 2.43, "mean_sound_speed_km_per_s": 2.69, "debye_temperature_K": 307, "minimum_lattice_thermal_conductivity_W_per_m_K": 0.72}, "structure": {"cell": {"a": 4.867, "b": 5.015, "c": 5.562, "alpha": 112.66, "beta": 92.83, "gamma": 117.77}, "sites": [["Ga", "1a", 0, 0, 0], ["P", "1a", 0.7417, 0.4893, 0.2334], ["O", "1a", 0.4077, 0.2662, 0.2543], ["O", "1a", 0.7333, 0.7458, 0.1519], ["O", "1a", 0.8538, 0.2857, 0.0233], ["Se", "1a", 0.1256, 0.7389, 0.6113]], "relaxed_in": "r²SCAN", "starting_structure": "a calculated one from the Open Quantum Materials Database"}, "ground_state": {"method": "r²SCAN", "program": "dft", "energy_above_hull_meV_per_atom": 87, "magnetic_order": "none"}, "run_times": {"this_property": ["r²SCAN relaxation in a fixed cell for the elastic constants, 13 runs (6 atoms, 180 k-points): from 12 s (3 steps) to 18 s (6 steps) on 16 vCPUs (AMD EPYC), summing to 3.3 min."]}}